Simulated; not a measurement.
{"formula": "KTlMgBr4", "space_group": "P2_1/m", "property": "refractive index and optical absorption", "method": {"name": "r²SCAN+rVV10 by independent particles, moved to HSE06's gap, without excitons, local fields, phonons or spin–orbit coupling", "program": "dft", "known_error": "In our tests on 54 crystals with direct gaps over 1.2 eV, it missed the refractive index measured below the gap by 3% on average, while Abbe numbers were about a quarter too high, and absorption near the edge was often only half the measured."}, "notes": ["If p, d or f levels of Tl form a band edge, spin–orbit coupling mixes them, which can shrink the spread between polarisations.", "The onsets share the error of HSE06's gap. In our tests on ten halides of Tl or Pb, HSE06 without spin–orbit coupling missed the measured gap by 0.3 eV on average, either way.", "In our tests on five halides of Tl or Pb, HSE06's gap with the coupling was 0.4 to 1.0 eV narrower than the measured one.", "Coordinates of k are in the reciprocal axes of the conventional cell.", "The remaining notes are on the crystal's structure and ground state.", "Without spin–orbit coupling, the gap in r²SCAN+rVV10 of a halide of Tl or Pb is typically about 10% too narrow.", "With spin–orbit coupling a gap in r²SCAN+rVV10 is usually too narrow, so it needn't be nearer the real one than the gap without."], "caution": "Some of these results are doubtful; see the notes after them.", "values": {"refractive_index_at_long_wavelengths": 1.82, "electronic_permittivity": 3.33, "refractive_index_at_589_nm": 1.87, "refractive_index_at_589_nm_by_polarisation": {"along b": 1.85, "nearly perpendicular to the bc plane": 1.87, "at 7° from c": 1.89}, "birefringence_at_long_wavelengths": 0.034, "birefringence_at_589_nm": 0.037, "abbe_number": 26, "onset_of_direct_absorption_at_1_per_μm_eV": 5.14, "onset_above_band_gap_eV": 0.17, "onset_of_direct_absorption_at_10_per_μm_eV": 5.35, "direct_absorption_at_589_nm_per_μm": 0, "efficiency_of_an_ideal_solar_cell_0.5_μm_thick_by_direct_absorption_percent": 0.0}, "structure": {"cell": {"a": 7.471, "b": 7.366, "c": 8.917, "beta": 108.15}, "sites": [["K", "2e", 0.2253, 0.25, 0.0583], ["Tl", "2e", 0.2591, 0.25, 0.5641], ["Mg", "2e", 0.775, 0.25, 0.2008], ["Br", "2e", 0.584, 0.25, 0.3825], ["Br", "2e", 0.5861, 0.25, 0.9172], ["Br", "4f", -0.0029, 0.0066, 0.7434]], "relaxed_in": "r²SCAN+rVV10", "starting_structure": "a calculated one from the Alexandria database"}, "ground_state": {"method": "r²SCAN+rVV10", "program": "dft", "energy_above_hull_meV_per_atom": 50, "magnetic_order": "none"}, "notes_on_the_results": {"notes": ["Every transition is moved up by 0.48 eV, which makes the least direct gap 5.14 eV, as in HSE06. The band gap in HSE06 is 4.98 eV, and without phonons nothing is absorbed between the two.", "The transition across r²SCAN+rVV10's least direct gap, at a point near k = (0, 0.08, 0.5), is allowed: its Kane energy 2|p|²/m is 2.29 eV, as a mean over polarisations. Another strong transition lies only 0.09 eV higher, and isn't counted.", "Some polarisation reaches 1 per μm at 5.14 eV, and at 5.32 eV all of them do, a spread of 0.18 eV. The first polarisation lies at 4° from c and the last nearly perpendicular to the bc plane, 86° apart.", "Up to 12 eV, the mean ε₂, smoothed by 0.1 eV, has peaks of 6.1 at 6.1 eV and 4.5 at 9.3 eV.", "Spin–orbit coupling, which is left out, narrows the least direct gap by 0.36 eV, and may move the onsets by as much."]}, "run_times": {"this_property": ["HSE06 single point with band energies (14 atoms, 18 k-points, bands at 10 k-points): 41 s on 16 vCPUs (Intel Xeon).", "r²SCAN+rVV10 single point with independent-particle optics (14 atoms, 40 k-points, 141 bands, k·p interpolation between the k-points): 79 s on 4 vCPUs (Intel Xeon).", "r²SCAN+rVV10 single point with independent-particle optics (14 atoms, 40 k-points, 1 k-point for the optics, 44 empty bands): 44 s on 4 vCPUs (Intel Xeon).", "Together these used 19 vCPU-minutes."]}}